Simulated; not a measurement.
{"formula": "PdPt2Ga6", "space_group": "P-3m1", "property": "optical response and colour of a metal", "method": {"name": "r²SCAN", "program": "dft", "known_error": "In our tests on 21 metals, its reflectance near 633 nm missed the measured one by 4 percentage points in the median, but by 19 to 28 in copper, TiN and AuAl₂, and in an earlier test by 38 in VN."}, "notes": ["The spectrum is that of independent particles, without local fields or spin–orbit coupling. The free electrons' damping isn't calculated, but taken as 0.1 eV. The transitions between bands are smeared by 0.1 eV, and their lifetimes, which would smooth peaks and dips, are left out.", "A reflectance is a flat surface's at normal incidence, and the colour is that of its mirror reflection in daylight. They and ε are means over polarisations. The film is free-standing and has that mean ε, and the sunlight is AM1.5G. The sphere is far smaller than the wavelength, and a value for a range is a mean over photon energy. The dip is the lowest clear local minimum from 390 to 750 nm, and its place is only rough.", "The lowest plasmon is taken as the first energy at which ε₁ rises through zero with an ε₂ under 2, or under 5 if that zero is sharp. The strongest peak of energy loss can lie far higher. Over 8 eV ε₁ often grazes zero, so the plasmon can be many eV wide, and another zero could have counted. Its energy hasn't been tested against measurement."], "structure": {"cell": {"a": 4.179, "c": 10.334}, "sites": [["Pd", "1a", 0, 0, 0], ["Pt", "2d", "1/3", "2/3", 0.332], ["Ga", "2c", 0, 0, 0.2486], ["Ga", "2d", "1/3", "2/3", 0.0835], ["Ga", "2d", "1/3", "2/3", 0.5812]], "relaxed_in": "r²SCAN", "starting_structure": "a calculated one from the Alexandria database"}, "values": {"unscreened_plasma_energy_of_free_electrons_eV": 7.84, "least_unscreened_plasma_energy_over_polarisations_eV": 7.58, "polarisation_of_plasmon_and_onset": "none, as they are those of the mean ε", "lowest_plasmon_eV": 14.77, "interband_onset_eV": null, "reflectance_percent": {"450 nm": 39, "550 nm": 71, "633 nm": 82, "650 nm": 83}, "permittivity_at_633_nm": {"ε1": -14, "ε2": 6.3}, "dip_in_reflectance": {"wavelength_nm": 430, "reflectance_percent": 36}, "interband_ε2": {"0.5 eV": 51, "0.75 eV": 25, "1 eV": 21, "1.25 eV": 16, "1.5 eV": 8.5, "2 eV": 5.4, "3 eV": 8.3, "5 eV": 3.9}, "plasmonic_quality_−ε1/ε2_at_633_nm": 2.3, "colour_CIELAB": {"L*": 87, "a*": 0, "b*": 27, "C*": 27}, "sunlight_absorbed_by_an_opaque_piece_percent": 22, "daylight_through_a_10_nm_film_percent": 47, "width_of_hyperbolic_range_eV": 0.0, "absorption_of_a_small_sphere_in_water_um2_per_um3": {"400 to 700 nm": 28, "700 to 1350 nm": 1.7}, "mean_interband_ε2_from_800_to_2500_nm": 22}, "ground_state": {"method": "r²SCAN", "program": "dft", "energy_above_hull_meV_per_atom": 8, "magnetic_order": "none"}, "notes_on_the_results": {"notes": ["The free electrons' plasma energy is 7.84 eV (8.0 across c and 7.6 along c). The mean ε₁ first rises through zero at 2.86 eV, but with an ε₂ of 7.1 that is too damped to count as a plasmon. The lowest zero that is sharp, or has little loss, is the plasmon at 14.77 eV.", "Up to 8 eV, the mean ε₂ of the transitions between bands has a local peak of 14 at 3.6 eV. It is already over 1 at 0.3 eV, the lowest energy that is looked at, so no onset is given. A clear window, in which it stays under 1 just above the plasmon, is looked for only where the plasmon lies under 5 eV.", "Between 0.5 and 5 eV, a small sphere of it in water absorbs with its most prominent peak at 4.90 eV, where its cross-section for each volume is 123 μm² per μm³ and ε is −2.6 + 4.0i. The sphere's plasmon needs ε₁ near −3.5 and a small ε₂.", "From 2.82 eV to 2.88 eV, ε₁ is negative for one polarisation and positive for another, and that is the widest of several such stretches. But to count as hyperbolic it has to be larger in size than ε₂ in both, and no such range is 0.05 eV wide. Within that stretch it comes nearest at 2.84 eV, where ε is −0.44 + 6.9i across c and 0.36 + 7.2i along c."]}, "run_times": {"this_property": ["r²SCAN single point with independent-particle optics (9 atoms, 540 k-points, 131 bands, k·p interpolation between the k-points): 1.9 min on 4 vCPUs (AMD EPYC)."]}}